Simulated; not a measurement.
{"formula": "BaSrTi2O6", "space_group": "I4mm", "property": "spin–orbit splittings at the band edges", "method": {"name": "r²SCAN with spin–orbit coupling", "program": "dft", "known_error": "In our tests on 11 semiconductors with no atom heavier than tellurium, r²SCAN's split-off energies were typically 5% under the measured ones (in Carrier and Wei, arXiv:cond-mat/0403409), while its gaps are usually too narrow, and its spin splittings have had only one test against measurement (Sakano et al., arXiv:1205.3005)."}, "notes": ["The bands, and so the gap, were made self-consistent with spin–orbit coupling, with no atom moved.", "The remaining notes are on the crystal's structure and ground state.", "The gap in r²SCAN is typically 20 to 30% too narrow, by our tests."], "values": {"r²SCAN_gap_without_the_coupling_eV": 2.26, "r²SCAN_gap_with_the_coupling_eV": 2.26, "valence_top_at": "Γ", "conduction_bottom_at": "Γ", "valence_spin_splitting_meV": 0, "valence_spin_splitting_coefficient_α_eV_Å": "under 0.05", "conduction_spin_splitting_meV": 0, "conduction_spin_splitting_coefficient_α_eV_Å": "under 0.05"}, "measured": ["Measured on BaSrTi2O6 (alloy, Pm-3m): band gap 3.46 eV (film, optical absorption edge).", "Measured on Ba0.5Sr0.5TiO3 (alloy, Pm-3m): optical gap 3.05 eV (film, spin-coated at 5500 rpm on Si(100), annealed 850 C, reflectance Tauc plot).", "Measured on Ba0.5Sr0.5TiO3 (alloy, Pm-3m): optical gap 3.05 eV (film, spin-coated at 5500 rpm on Si, annealed at 850 C, Tauc plot from reflectance)."], "structure": {"cell": {"a": 5.574, "c": 8.021}, "sites": [["Ba", "2a", 0, 0, 0], ["Sr", "2a", 0, 0, 0.4944], ["Ti", "4b", 0, 0.5, 0.2428], ["O", "4b", 0, 0.5, 0.0125], ["O", "8c", 0.2489, 0.2489, 0.2593]], "relaxed_in": "r²SCAN", "starting_structure": "an ordered model of a disordered alloy, made by putting other elements into a structure from the Materials Project or the Crystallography Open Database and relaxing it with the learned potential PET-OMat"}, "ground_state": {"method": "r²SCAN", "program": "dft", "energy_above_hull_meV_per_atom": 10, "magnetic_order": "none"}, "notes_on_the_results": {"notes": ["Without the coupling, neither edge is a threefold level that lies clear of the other bands, so no split-off energy is given.", "Spins at the valence edge: the band's two branches lie within 1 meV of each other. Near Γ they have no splitting that is linear in k, or one with a coefficient under 0.05 eV Å.", "Spins at the conduction edge: the band's two branches lie within 1 meV of each other. Near Γ they have no splitting that is linear in k, or one with a coefficient under 0.05 eV Å."]}, "run_times": {"this_property": ["r²SCAN+SOC single point with band energies (10 atoms, 75 k-points, with a search for the band edges over many further k-points): 22 s on 16 vCPUs (AMD EPYC)."]}}